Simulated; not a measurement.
{"formula": "Li2NiCl5", "space_group": "Cmcm", "property": "magnetic ground state among collinear orders", "method": {"name": "r²SCAN+U+rVV10 (U = 2.4 eV on Ni)", "program": "dft", "known_error": "On oxides and halides with a U in our tests, it told rightly whether a magnet has a net moment or is an antiferromagnet in 158 of 184, missed measured ordered moments by 0.3 μB on average, and gave an order to 10 of 11 that really have none. Its competing phases and elements may have used any of our builds. Put on one zero, their energies agreed within 0.13 meV per atom in nine of ten, but about one magnetic run in fifty ended in another state."}, "notes": ["The moments are spins alone, and a site's is that within a sphere whose radius is about 0.4 of its atom's shortest bond.", "A label such as Cl2 counts that element's sites, in the structure's order.", "In our tests on five chlorides and bromides, the gap in r²SCAN with a U was up to 1.5 eV too narrow."], "caution": "Some of these results are doubtful; see the notes after them.", "values": {"magnetic_order": "antiferromagnetic", "kind_of_order_is_decided_in_this_method": true, "net_moment_μB_per_formula_unit": 0.0, "site_moments_μB": {"Ni": [1.16, -1.16], "Cl2": [0.09, -0.09], "Cl3": [0.04, -0.04]}, "list_of_orders": [{"order": "the ground state's order (spins opposed in all of the Ni–Ni pairs at 5.02 Å, half at 6.25 Å, half at 6.40 Å and none at 7.21 Å)", "energy_meV_per_magnetic_atom": -59}, {"order": "spins opposed in all of the Ni–Ni pairs at 5.02 Å, half at 6.25 Å, half at 6.40 Å and half at 7.21 Å", "energy_meV_per_magnetic_atom": -57}, {"order": "spins opposed in all of the Ni–Ni pairs at 5.02 Å, half at 6.25 Å, half at 6.40 Å and all at 7.21 Å", "energy_meV_per_magnetic_atom": -55}, {"order": "parallel spins", "energy_meV_per_magnetic_atom": 0}]}, "structure": {"cell": {"a": 5.01, "b": 11.721, "c": 11.139}, "sites": [["Li", "8f", 0, 0.1688, 0.0718], ["Ni", "4c", 0, 0.8041, 0.25], ["Cl", "4c", 0, 0.289, 0.25], ["Cl", "8f", 0, 0.0589, 0.6136], ["Cl", "8f", 0, 0.3271, 0.5998]], "relaxed_in": "r²SCAN+U+rVV10 (U = 2.4 eV on Ni)", "starting_structure": "a calculated one from the Alexandria database"}, "ground_state": {"method": "r²SCAN+U+rVV10", "program": "dft", "energy_above_hull_meV_per_atom": 124}, "notes_on_the_results": {"notes": ["By their coarse meshes of k-points, the list's energies can be several meV off.", "Spins are opposed in all of the Ni–Ni pairs at 5.01 Å and in half at 6.24 Å. The spins form (110) layers 1.8 to 2.8 Å apart, two up and two down. The pairs that Cl bridges at over 140° are Ni–Cl–Ni at 5.01 Å (172°), all opposed.", "This is the lowest state found from ten collinear starts. The list's distances and energies, per Ni, are from rougher runs with fewer k-points, on the structure relaxed from parallel spins. With the two compared states relaxed and with the full k-points, this state lies 63 meV per Ni below parallel spins. The list leaves out further states, from +0.9 up. In the list, the state at 0 is a metal.", "The electrons with a U may settle in several states, and this is the lowest that a search found in this cell."]}}